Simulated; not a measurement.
{"formula": "MgNbVO6", "space_group": "P4_2nm", "property": "piezoelectric response", "method": {"name": "r²SCAN, from the Berry phases and stresses of strained cells, the Born charges and the vibrations at Γ, at 0 K", "program": "dft", "known_error": "In our tests of r²SCAN on three crystals like wurtzite, d₃₃ was 2 to 20% from the measured one, and a soft crystal's coefficients, or those whose electrons' and atoms' parts largely cancel, can be much further off."}, "notes": ["The remaining notes are on the crystal's structure and ground state.", "The gap in r²SCAN is typically 20 to 30% too narrow, by our tests."], "structure": {"cell": {"a": 4.641, "c": 8.901}, "sites": [["Mg", "2a", 0, 0, 0], ["Nb", "2a", 0, 0, 0.3316], ["V", "2a", 0, 0, 0.6673], ["O", "4c", 0.1865, 0.1865, 0.5166], ["O", "4c", 0.198, 0.198, 0.824], ["O", "4c", 0.2104, 0.2104, 0.1809]], "relaxed_in": "r²SCAN", "starting_structure": "a calculated one from the Alexandria database"}, "values": {"largest_longitudinal_e_C_per_m2": null, "largest_longitudinal_d_pC_per_N": null, "largest_shear_d_pC_per_N": null, "size_of_hydrostatic_d_pC_per_N": null, "largest_longitudinal_g_mV_m_per_N": null, "largest_thickness_coupling_k2_percent": null, "largest_shear_thickness_coupling_k2_percent": null, "largest_clamped_film_e31f_C_per_m2": null, "largest_harvesting_figure_GPa": null, "e_C_per_m2": null, "d_pC_per_N": null}, "ground_state": {"method": "r²SCAN", "program": "dft", "energy_above_hull_meV_per_atom": 101, "magnetic_order": "none"}, "notes_on_the_results": {"notes": ["No reliable coefficients were found. A vibration at Γ is imaginary, at 235i cm⁻¹, so in r²SCAN the crystal would distort, unless zero-point motion or heat holds it. The response to a strain is given only at a minimum. That vibration's kinetic energy is 43% V, 33% Nb and 22% O. Moving the atoms along the vibration at 235i cm⁻¹ would lower the space group to Cm or Pc, or further, depending on how its components are combined."]}, "run_times": {"this_property": ["r²SCAN DFPT Γ-point phonons, permittivity and Born charges with their ground state (18 atoms, 128 k-points, further k-points of its own for the field's response): 72 s on 16 vCPUs (Intel Xeon)."]}}